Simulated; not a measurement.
{"property": "binding energies and charge levels of a defect pair", "host": "4H-SiC", "formula": "SiC", "space_group": "P6_3mc", "defect": "Be on a site of Si next to N on a site of C", "symbol": "Be_Si–N_C", "method": "The defects' values and the gaps are calculated by DFT, and not measured. The main ones are the hybrid HSE06's, with r²SCAN's beside them where those were obtained. The program is the DFT code, a plane-wave PAW code, at 420 eV, with one mean-value k-point in each supercell. In every functional the cell is held at r²SCAN's lattice, and the host's sites and the distances between them are r²SCAN's. At each charge r²SCAN relaxed many starts in the small cell (sites, bonds made or broken, spins and random moves), and the best of those in the main cell. HSE06 then relaxed the best few at the charges that might be stable, with further starts where a carrier might settle on one atom. In the main cell the lowest states' energies add r²SCAN's change from that k-point to a 2×2×2 mesh. Charged cells have Kumagai and Oba's correction (Phys. Rev. B 89, 195205), by our own code, with the static permittivity. Band edges are the perfect crystal's in the same functional, a hybrid's from a coarse mesh plus r²SCAN's change to a fine one, and they aren't shifted to the measured gap. As a check of the size, r²SCAN's lowest structures were relaxed again in the large cell. There is no spin–orbit coupling, dispersion term or vibrational energy. Each run's spin is collinear and fixed. Open shells with no net spin were tried only on dangling bonds in a covalent crystal, or where some moments had turned over by themselves. Holes on separate anions were mostly tried only with parallel spins, so their net spin is undecided.", "known_error": "Against 60 measured levels of pairs, most of them in Si and none a deep one in an oxide, this method's HSE06 missed by 0.09 eV on average and by at most 0.42, so close levels or spins may be in the wrong order, and 14 of the 60 came out metastable or at or beyond a band's edge. Against 18 measured binding energies HSE06 missed by 0.21 eV on average and by at most 0.74, nearly always binding too strongly. Other functionals' values weren't checked against measurements. Levels in wide-gap oxides and nitrides are probably less sure, since they move with the share of exact exchange. The large cell moved about 95% of r²SCAN's levels and bindings by 0.09 eV or less, though it tends to move a layered host's further. Searching 61 defects again, with three times the random moves, found a lower state in HSE06 for 5 of them, by 0.2 to 0.5 eV, and at 7 of 183 stable charges.", "definitions": "The two parts are nearest neighbours of their kinds of site, and an interstitial lies beside its partner or on an atom beside it. A binding energy is the separate parts' energy less the pair's, so it's positive where they attract. At a fixed charge the parts share it in the cheapest way that their counted states allow, which may leave a hole (h⁺) or an electron (e⁻) to the crystal. At a given Fermi level each has its own stable charge, and electrons come and go at that level. A neutral defect is the lowest of its neutral state and its charged ones with their carriers given to the crystal, at the band's edge or self-trapped. Each charge has the lowest sites, shape and spin that were found for it, so a level may join states on unlike sites. Levels are thermodynamic. Stable charges, structures and unlabelled values are HSE06's. A level at or just beyond an edge is of a localised state, and may lie inside the real gap, above all where HSE06's is too narrow. Another functional's values are for the same charges, from its own valence band, and may lie outside its own gap. They're left out where no such state was obtained in it, or its lowest isn't counted. A state isn't counted if a carrier has over 30% of its weight spread on the far half of the atoms, so shallow, hydrogen-like levels are missing, and such a donor or acceptor shows as charged across the gap. Nor is one in which the host breaks down at an extreme charge, by joining its anions with more holes than the parts bring or by further atoms leaving their sites, though most that have a milder charge's shape do count, as do most pairs with v_O at +2. Such states weren't searched in full. A state's energy is its cell's less the perfect cell's, with its electrons exchanged at the valence band's top and no reservoir for its atoms. Its nearest atoms are in Å from its middle. An atom's moment is the spin in its share of the cell, which can be a neighbour's dangling bond's. A small v is a vacancy.", "notes_with_values_in_HSE06_unless_they_name_another_method": ["Some of these results are doubtful; see the notes after them."], "band_gap_eV": {"HSE06": 3.14, "r2SCAN": 2.6}, "binding_energies": {"at_fixed_charge": [{"reaction": "Be_Si(-1) + N_C(+1) → Be_Si–N_C(0)", "binding_eV": {"HSE06": 1.17, "r2SCAN": 1.18, "r2SCAN_in_the_large_cell": 1.17}}, {"reaction": "Be_Si(-2) + N_C(+1) → Be_Si–N_C(-1)", "binding_eV": {"HSE06": 1.81, "r2SCAN": 1.79, "r2SCAN_in_the_large_cell": 1.79}}], "by_fermi_level_in_HSE06": [{"fermi_level": "the valence band's top", "reaction": "Be_Si(0) + N_C(+1) + e⁻ → Be_Si–N_C(0)", "binding_eV": {"HSE06": 0.82}}, {"fermi_level": "mid-gap", "reaction": "Be_Si(-2) + N_C(+1) → Be_Si–N_C(-1)", "binding_eV": {"HSE06": 1.81}}, {"fermi_level": "the conduction band's bottom", "reaction": "Be_Si(-2) + N_C(+1) → Be_Si–N_C(-1)", "binding_eV": {"HSE06": 1.81}}], "between_neutral_defects_in_HSE06": {"binding_eV": {"HSE06": 3.96}, "with_their_carriers_in_the_crystal": ["N_C(+1)"]}, "further_apart_in_r2SCAN": {"charge": -1, "about": "Some pairings beyond nearest neighbours, on the nearest pair's kinds of site, each relaxed once at its spin, with no search. A negative energy means that it's bound more strongly.", "pairings": [{"sites_apart_Å": 3.61, "energy_above_the_nearest_pair_eV": {"r2SCAN": 1.0}}, {"sites_apart_Å": 3.62, "energy_above_the_nearest_pair_eV": {"r2SCAN": 0.99}}]}}, "stable_charges_in_HSE06": [0, -1], "charge_transition_levels": [{"transition": "(0/-1)", "above_valence_band_eV": {"HSE06": 0.49, "r2SCAN": 0.21, "r2SCAN_in_the_large_cell": 0.19}, "below_conduction_band_in_HSE06_eV": 2.65}], "parts_alone": {"Be_Si": {"stable_charges_in_HSE06": [0, -1, -2], "charge_transition_levels": [{"transition": "(0/-1)", "above_valence_band_eV": {"HSE06": 0.35, "r2SCAN": 0.15, "r2SCAN_in_the_large_cell": 0.17}, "below_conduction_band_in_HSE06_eV": 2.79}, {"transition": "(-1/-2)", "above_valence_band_eV": {"HSE06": 1.13, "r2SCAN": 0.82, "r2SCAN_in_the_large_cell": 0.81}, "below_conduction_band_in_HSE06_eV": 2.01}]}, "N_C": {"stable_charges_in_HSE06": [1], "charge_transition_levels": []}}, "states": [{"method": "HSE06, with r²SCAN's change to the finer mesh in its energy", "charge": 1, "stable_for_fermi_levels_eV": null, "net_spin_μB": 2, "structure": "One Be lies on a 4-fold site of Si, with 1 N at 1.78 Å and 3 C at 1.93 to 2.01 Å. One N lies on a 4-fold site of C, with 1 Be at 1.78 Å and 3 Si at 1.86 Å. Those two atoms are 1.78 Å apart. Its largest moments, in μB, are 0.41 on C, 0.33 on C, 0.31 on C and 0.15 on Be.", "energy_eV": {"HSE06": 411.628}, "of_which_Kumagai_Oba_correction_eV": 0.079}, {"method": "HSE06, with r²SCAN's change to the finer mesh in its energy", "charge": 0, "stable_for_fermi_levels_eV": [0.0, 0.49], "net_spin_μB": 1, "structure": "One Be lies on a 4-fold site of Si, with 3 C at 1.81 to 2.22 Å and 1 N at 1.88 Å. One N lies on a 4-fold site of C, with 3 Si at 1.85 Å and 1 Be at 1.88 Å. Those two atoms are 1.88 Å apart. Its largest moments, in μB, are 0.52 on C.", "energy_eV": {"HSE06": 411.471}, "of_which_Kumagai_Oba_correction_eV": 0, "nearest_atoms": ["Be 0.00 -0.09 -0.94", "N 0.00 0.09 0.94", "C -1.53 -0.77 -1.62", "C 1.54 -0.77 -1.62", "Si -1.53 -0.78 1.50", "Si 1.53 -0.78 1.50", "Si 0.00 1.85 1.50", "C 0.00 2.00 -1.69"], "next_state_found": {"method": "HSE06, with r²SCAN's change to the finer mesh in its energy", "higher_by_eV": {"HSE06": 0.04}, "net_spin_μB": 1, "structure": "One N lies on a 4-fold site of C, with 3 Si at 1.85 to 1.86 Å and 1 Be at 1.88 Å. One Be lies on a 4-fold site of Si, with 3 C at 1.81 to 2.24 Å and 1 N at 1.88 Å. Those two atoms are 1.88 Å apart. Its largest moments, in μB, are 0.55 on C."}}, {"method": "HSE06, with r²SCAN's change to the finer mesh in its energy", "charge": -1, "stable_for_fermi_levels_eV": [0.49, 3.14], "net_spin_μB": 0, "structure": "One Be lies on a 4-fold site of Si, with 3 C at 1.85 Å and 1 N at 2.09 Å. One N lies on a 4-fold site of C, with 3 Si at 1.82 Å and 1 Be at 2.09 Å. Those two atoms are 2.09 Å apart.", "energy_eV": {"HSE06": 411.959}, "of_which_Kumagai_Oba_correction_eV": 0.233, "nearest_atoms": ["Be 0.00 0.00 -1.04", "N 0.00 0.00 1.04", "Si 1.51 -0.87 1.55", "Si -1.51 -0.87 1.56", "Si 0.00 1.75 1.55", "C 1.54 -0.89 -1.57", "C 0.00 1.78 -1.57", "C -1.54 -0.89 -1.57"], "next_state_found": {"method": "HSE06, with r²SCAN's change to the finer mesh in its energy", "higher_by_eV": {"HSE06": 0.06}, "net_spin_μB": 0, "structure": "One Be lies on a 4-fold site of Si, with 3 C at 1.85 to 1.86 Å and 1 N at 2.09 Å. One N lies on a 4-fold site of C, with 3 Si at 1.82 to 1.83 Å and 1 Be at 2.09 Å. Those two atoms are 2.09 Å apart."}}], "search": {"charges_tried": [-3, -2, -1, 0, 1, 2, 3], "r2SCAN_relaxations_in_the_small_cell": 329, "r2SCAN_relaxations_in_the_main_cell": 26, "HSE06_relaxations": 12}, "host_crystal": {"lattice": "relaxed in r²SCAN", "primitive_cell_Å": ["3.0775 0.0000 0.0000", "-1.5388 2.6652 0.0000", "0.0000 0.0000 10.0765"], "atoms_Å": ["Si 0.0000 0.0000 10.0762", "Si 0.0000 0.0000 5.0380", "Si 0.0000 1.7768 2.5194", "Si 1.5388 0.8884 7.5577", "C 0.0000 0.0000 1.8885", "C 0.0000 0.0000 6.9268", "C 0.0000 1.7768 4.4143", "C 1.5388 0.8884 9.4526"], "static_permittivity_in_r2SCAN_xx_yy_zz": [9.7, 9.7, 10.4], "supercells": {"small": {"atoms": 96, "nearest_image_Å": 10.7}, "main": {"atoms": 160, "nearest_image_Å": 12.3, "matrix": [[0, 4, 0], [2, -1, -1], [-5, -2, 0]], "k_point": [0.188, 0.145, 0.25]}, "large": {"atoms": 320, "nearest_image_Å": 15.9}}}, "notes_on_the_results": {"notes_with_values_in_HSE06_unless_they_name_another_method": ["Be_Si(0) has another spin within 0.1 eV, so its spin is undecided."]}, "run_times": ["search of many r²SCAN relaxations, four at a time, in the small cell, 11 runs (96 atoms): 589 to 1,208 s each on 16 vCPUs (AMD EPYC, Intel Xeon).", "r²SCAN relaxation, in the main cell, 29 runs: 28 to 118 s each on 8 vCPUs (AMD EPYC).", "HSE06 band edges, in the primitive cell (8 atoms): 8 s on 32 vCPUs (AMD EPYC).", "r²SCAN band edges, in the primitive cell, 2 runs (8 atoms): 6 to 10 s each on 32 vCPUs (AMD EPYC).", "HSE06 relaxation, in the main cell, 13 runs: 5 to 12 s each on one H100.", "r²SCAN single point, in the main cell on 2×2×2 k-points, 20 runs: 34 to 79 s each on 16 vCPUs (AMD EPYC).", "r²SCAN single point, in the main cell, 8 runs: 20 to 51 s each on 8 vCPUs (AMD EPYC, Intel Xeon).", "r²SCAN relaxation, in the large cell: 31 s on 32 vCPUs (AMD EPYC).", "r²SCAN relaxation, in the large cell, 3 runs: 5 to 7 s each on one H100."]}